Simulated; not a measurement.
{"property": "capture of carriers at a defect's level", "host": "α-quartz SiO₂", "formula": "SiO2", "space_group": "P3_221", "defect": "Ge on a site of Si next to an interstitial H", "symbol": "Ge_Si–H_i", "level": "(0/-1)", "series": ["Capture at the levels of Ge_Si–H_i in α-quartz SiO₂", "Capture at the (0/-1) level of Ge_Si in α-quartz SiO₂, alone and with a neighbouring defect", "Capture at the (0/-1) level of H_i in α-quartz SiO₂, alone and with a neighbouring defect"], "method": "Every value is calculated by DFT, and not measured, in our plane-wave PAW DFT code. Each is under its method's name: the screened hybrid HSE06; DD-r²SCAN, which is r²SCAN with a share of 1/ε∞ = 0.417 of unscreened exact exchange; the middle-range hybrid HISS; or plain r²SCAN, whose gap is too narrow. The cell has 144 sites, on r²SCAN's lattice, with one mean-value k-point and smooth cutoffs centred on 510 eV (HSE06 and HISS) and 540 eV (DD-r²SCAN and r²SCAN). Each charge's start came from a search of many sites, shapes and spins in r²SCAN and HSE06, on an earlier build. HSE06 relaxed those starts. To find two states that a downhill path joins, one charge's structure is then given the other charge and relaxed. Each method relaxed both states at those spins, and followed each along the line through the minima, with closed shells kept unpolarised. Lower electronic states were searched for at both minima's structures, and not at the other points. The points take a looser SCF tolerance than the default, which moved a test's energy by under 0.2 meV. Where the carrier leaves its orbital on the defect, the difference of the two curves is extended as a straight line. Levels have Kumagai and Oba's correction (Phys. Rev. B 89, 195205), and count from that method's own band edges. The ions beyond the cell are added, as a second vibration that a point charge displaces, to the relaxation energies, Huang–Rhys factors, light, barriers and cross-sections. Cross-sections follow Alkauskas, Yan and Van de Walle (Phys. Rev. B 90, 075202), on each method's anharmonic curves. All take HSE06's electron–phonon coupling with the bands within 26 meV of the edge, uncorrected for the cell's charge, and a point charge's Sommerfeld factor at HSE06's harmonic mean mass. That analysis is by our own code. There is no spin–orbit coupling, dispersion term, vibrational entropy or narrowing of the gap by vibrations.", "lab_check": {"result": "This kind missed most of the marks that were set before it was compared with measurements. Only its levels passed. The figures are HSE06's, mostly for Si, Ge and GaN, and no gate oxide or silicon nitride was checked.", "levels": "Passed in HSE06 and DD-r²SCAN, and missed in the other two. 55 of 57 were found, and missed by 0.13 eV on average (10% of the gap), and by up to 0.67. DD-r²SCAN's missed by 0.13, HISS's by 0.18 and r²SCAN's by 0.28. Differences within a host missed by 0.14 eV, which is 90% of their mean size, though those over 0.2 eV had the right sign in 93% of pairs. The only three in oxides (Ga₂O₃ and ZnO) were all about 0.4 eV too shallow (34 to 71% of their depth). HSE06's gaps of GaN and AlN are 8% too narrow, and the other hybrids' 5 to 16% too wide. Oxides' gaps may be further off.", "relaxation_energies": "Missed. 20 were too large by 0.17 eV on average (53% of the measured mean), as an offset and not a factor, and the other hybrids' were larger still. In GaN about 0.07 eV of that comes from how the measured ones are defined. Changes within a host were good to 28%, and those over 0.1 eV had the right sign in 96% of pairs. Ten phonon energies were 37% too low, largely as they leave out the ions beyond the cell.", "light": "Missed. All 16 energies were too low, by 0.45 eV on average (17%; DD-r²SCAN's missed by 12% and HISS's by 11%) and by up to 1.3 in ZnO, though changes over 0.2 eV within a host all had the right sign. Ten widths in GaN were within 11% on average, but their order was unreliable.", "cross_sections": "Missed badly. 30 of 44 got a value. The 16 that release under three times their relaxation energy were off by a median factor of 10, and by up to 10⁵. The other 14 were off by a median factor of about 6,000, and by up to 10¹⁰ or more, nearly all too low, as were all 7 at attractive centres.", "barriers": "Missed. The cross-sections' own had a value for only 11, which missed by 0.02 eV on average, or as much as their size. Of the 16 classical barriers on the curves, 8 were under 0.1 eV, and the rest were 0.12 to 2.3 eV. So a high barrier or a small cross-section here doesn't show that the real capture is slow."}, "known_error": "A random sample, of 69 levels of 25 defects, was repeated in HSE06 in a cell about twice as large, at one k-point. In gaps over 2 eV the levels moved by 0.3% of the gap on average, the relaxation energies by 1.5% of their mean and the barriers by 5% of theirs. In narrower gaps those were 1.3%, 7% and 27%, the last mostly in a few cases. Cross-sections typically moved under twofold, but at worst by over 10⁵ (in Ge). By the later, fuller set of those repeats, about one in nine distances between the minima, and one in seven Huang–Rhys factors, moved by 10% or more. Searching 26 crossings in all coordinates changed their barriers by about 20% of their mean, and lowered 5 by over 0.1 eV. In a small cell, VASP's HSE06 repeated 172 sums of the two relaxation energies to 0.3% of their mean in the wider gaps, and to 0.5% in the narrower. In one more it ended in another electronic state, and was 55% higher. A barrier that rests on an extended curve is rough. Searching 61 defects again, with three times the random moves, found a lower state at 7 of their 183 stable charges (4%).", "definitions": "Q is the mass-weighted distance along the straight line from the higher charge's minimum (x = 0) to the lower's (x = 1). A charge's relaxation energy is its energy at the other's structure above its own minimum. Its phonon energy is from the cell's curvature along Q about that minimum, and its Huang–Rhys factor counts the phonons in its relaxation. A barrier on the curves is the least classical energy at which the two states meet, with the carrier at its band's edge. Tunnelling or a crossing off the line can make a real activation energy far lower, and a repulsive centre's field adds to it. Marcus's is (released − λ)²/4λ, for the mean relaxation energy λ, where the two are within twofold. A capture is inverted if it releases more than the final charge's relaxation energy. Light's energies are vertical ones, between the level and that band's edge. They're given where they lie in the gap and both charges keep the carrier on the defect, and don't show that it glows. A width is at half height, for a Gaussian. It takes one vibration along the line for all those in the cell, and so is narrower than they would give wherever soft and stiff ones both take part. A cross-section is for direct capture by many phonons alone, into one final structure, and is the coefficient over √(3kT/m), with the density-of-states mass. It leaves out capture through excited or hydrogen-like states, other vibrations, Auger capture and light, so a real one can be far larger. The carrier is taken to be in its band, though many oxides trap holes by themselves. A host's atom between the sites, with an empty site beside it, has sometimes just swung aside by about 1 Å, with its bonds whole. A small v is a vacancy.", "notes_with_values_in_HSE06_unless_they_name_another_method": ["Some of these results are doubtful; see the notes after them."], "band_gap_eV": {"HSE06": 7.82, "DD-r²SCAN": 10.58, "HISS": 8.97, "r²SCAN": 6.61}, "level_above_valence_band_eV": {"HSE06": 4.54, "DD-r²SCAN": 6.39, "HISS": 5.28, "r²SCAN": 3.67}, "distance_between_the_minima_u½Å": {"HSE06": 5.33, "DD-r²SCAN": 5.21, "HISS": 5.4, "r²SCAN": 5.29}, "longest_move_of_an_atom_Å": {"HSE06": 0.45, "DD-r²SCAN": 0.53, "HISS": 0.46, "r²SCAN": 0.44}, "part_of_each_relaxation_energy_from_ions_beyond_the_cell_eV": 0.33, "states": [{"charge": 0, "net_spin_μB": 1, "structure_in_HSE06": "One Ge lies between the sites, with 3 O at 1.74 to 1.80 Å. One H lies between the sites, with 1 O at 0.96 Å. A 4-fold site of Si is empty, 1.07 Å from the Ge and 1.80 Å from the H. Those two atoms are 2.80 Å apart.", "relaxation_energy_eV": {"HSE06": 1.59, "DD-r²SCAN": 1.72, "HISS": 1.7, "r²SCAN": 1.52}, "phonon_energy_meV": {"HSE06": 29, "DD-r²SCAN": 38, "HISS": 32, "r²SCAN": 27}, "Huang_Rhys_factor": {"HSE06": 46.0, "DD-r²SCAN": 39.0, "HISS": 46.0, "r²SCAN": 46.0}}, {"charge": -1, "net_spin_μB": 0, "structure_in_HSE06": "One Ge lies between the sites, with 3 O at 1.83 to 1.95 Å. One H lies between the sites, with 1 O at 0.98 Å. A 4-fold site of Si is empty, 1.34 Å from the Ge and 1.36 Å from the H. Those two atoms are 2.66 Å apart.", "relaxation_energy_eV": {"HSE06": 1.84, "DD-r²SCAN": 2.01, "HISS": 1.99, "r²SCAN": 1.76}, "phonon_energy_meV": {"HSE06": 31, "DD-r²SCAN": 40, "HISS": 34, "r²SCAN": 29}, "Huang_Rhys_factor": {"HSE06": 51.0, "DD-r²SCAN": 45.0, "HISS": 52.0, "r²SCAN": 51.0}}], "electron_capture": {"reaction": "Ge_Si–H_i(0) + e⁻ → Ge_Si–H_i(-1)", "centre": "neutral", "energy_released_eV": {"HSE06": 3.28, "DD-r²SCAN": 4.19, "HISS": 3.69, "r²SCAN": 2.93}, "Marcus's_barrier_eV": {"HSE06": 0.36, "DD-r²SCAN": 0.72, "HISS": 0.46, "r²SCAN": 0.26}, "emitted_light_eV": {"HSE06": 1.45, "DD-r²SCAN": 2.18, "HISS": 1.7, "r²SCAN": 1.18}, "its_width_at_0_K_eV": {"HSE06": 0.57, "DD-r²SCAN": 0.57, "HISS": 0.58, "r²SCAN": 0.57}, "absorbed_light_that_frees_the_carrier_eV": {"HSE06": 4.88, "DD-r²SCAN": 5.9, "HISS": 5.39, "r²SCAN": 4.45}, "direct_multiphonon_cross_section_at_300_K_cm²": {"HSE06": 1.9e-18, "DD-r²SCAN": 7.9e-23, "HISS": 9.9e-20, "r²SCAN": 3.7e-17}, "its_range_among_the_hybrids_in_decades": 4.4, "in_HSE06": {"coupling_eV_per_u½Å": 0.035, "coupling_taken_at": "Ge_Si–H_i(-1)", "Sommerfeld_factor_at_300_K": 1.0, "coefficient_at_300_K_cm³_per_s": 3.2e-11, "cross_section_cm²": {"150 K": 1.2e-18, "450 K": 4e-18}, "its_activation_energy_near_300_K_eV": 0.03}}, "hole_capture": {"reaction": "Ge_Si–H_i(-1) + h⁺ → Ge_Si–H_i(0)", "centre": "attractive", "energy_released_eV": {"HSE06": 4.54, "DD-r²SCAN": 6.39, "HISS": 5.28, "r²SCAN": 3.67}, "barrier_rests_on_an_extended_curve_in": "r²SCAN", "barrier_on_the_curves_eV": {"HSE06": "not found, as too few points count", "DD-r²SCAN": "over 2.5", "HISS": "not found, as too few points count"}, "Marcus's_barrier_eV": {"HSE06": 1.16, "DD-r²SCAN": "over 2.5", "HISS": 1.6, "r²SCAN": 0.63}, "emitted_light_eV": {"HSE06": 2.95, "DD-r²SCAN": 4.68, "HISS": 3.58, "r²SCAN": 2.15}, "its_width_at_0_K_eV": {"HSE06": 0.57, "DD-r²SCAN": 0.57, "HISS": 0.57, "r²SCAN": 0.56}, "absorbed_light_that_frees_the_carrier_eV": {"HSE06": 6.38, "DD-r²SCAN": 8.4, "HISS": 7.28, "r²SCAN": 5.43}, "doubts_on_the_cross_section": "An attractive centre often captures much faster through its hydrogen-like states.", "direct_multiphonon_cross_section_at_300_K_cm²": {"DD-r²SCAN": "under 1e-24", "r²SCAN": 5.7e-21}, "in_HSE06": {"coupling_eV_per_u½Å": 0.019, "coupling_taken_at": "Ge_Si–H_i(0)", "Sommerfeld_factor_at_300_K": 63.0}}, "agreement_between_methods": {"the_level_lies": {"in the gap's upper half": "HSE06, DD-r²SCAN, HISS and r²SCAN"}, "the_lower_barrier_on_the_curves_is": {"the electron's": "DD-r²SCAN and r²SCAN"}, "the_electron's_capture_is": {"inverted": "HSE06, DD-r²SCAN, HISS and r²SCAN"}, "the_hole's_capture_is": {"inverted": "HSE06, DD-r²SCAN, HISS and r²SCAN"}, "range_of_λ_among_the_hybrids_as_percent_of_its_mean": 8}, "atoms_in_HSE06": {"orbital_that_takes_the_carrier": "By Löwdin's projections at x = 0.5 and one k-point, which can make like atoms differ, it has 59% on Ge1 (mostly s), 10% on O4 (mostly p), 9% on O2 (mostly p) and 9% on O3 (mostly p), and 0% on the half of the atoms that is furthest from the defect.", "bonds_and_near_distances_that_change_most_Å_from_0_to_-1": ["O2–Ge1 1.800 → 1.953", "O4–Ge1 1.760 → 1.853", "O3–Ge1 1.743 → 1.827", "O4–Si1 1.616 → 1.587", "Si3–O3 1.600 → 1.573", "Si2–O2 1.617 → 1.591"], "columns": "atom | place at x = 0, in Å from the defect's middle | move to x = 1, in Å | moments at x = 0 and 1, in μB | Bader charges likewise", "nearest_atoms": ["Ge1 | 0.77 0.80 -0.64 | 0.25 0.18 -0.01 | 0.52 0.00 | 1.96 1.40", "H1 | -0.89 -1.09 0.60 | 0.20 0.34 -0.18 | 0.00 0.00 | 0.64 0.67", "O1 | -0.94 -0.48 1.34 | -0.10 -0.28 -0.01 | 0.00 0.00 | -1.46 -1.51", "O2 | 0.20 -0.85 -1.10 | -0.01 0.10 0.07 | 0.10 0.00 | -1.48 -1.55", "O3 | 1.56 0.78 0.91 | -0.24 -0.10 0.22 | 0.09 0.00 | -1.49 -1.54", "O4 | -0.68 1.80 -0.50 | 0.03 -0.02 0.05 | 0.12 0.00 | -1.47 -1.53", "O5 | 2.83 1.13 -2.50 | 0.21 0.18 -0.35 | 0.07 0.00 | -1.68 -1.70", "Si1 | -1.50 2.38 -1.76 | 0.05 -0.04 0.07 | 0.01 0.00 | 3.34 3.33", "Si2 | 1.15 -1.97 -1.77 | -0.02 0.12 0.07 | 0.01 0.00 | 3.34 3.33", "Si3 | 2.59 0.04 1.89 | -0.10 -0.02 0.06 | 0.01 0.00 | 3.35 3.34"]}, "curves_in_HSE06": {"columns": "x | Q in u½Å | the cell's energy in eV above its own minimum, of Ge_Si–H_i(0) | of Ge_Si–H_i(-1). Brackets mark a point that the curve leaves out, as one charge's electrons are changing their state there or before it, and a dash one that wasn't obtained.", "points": ["-0.85 | -4.54 | 2.571 | 5.684", "-0.62 | -3.32 | 1.390 | 4.241", "-0.42 | -2.22 | 0.608 | 3.095", "-0.27 | -1.41 | 0.237 | 2.398", "0.00 | 0.00 | 0.000 | 1.505", "0.25 | 1.33 | 0.144 | 0.969", "0.50 | 2.67 | 0.430 | 0.549", "0.75 | 4.00 | 0.758 | 0.175", "1.00 | 5.33 | 1.260 | 0.000", "1.24 | 6.59 | 2.061 | 0.203", "1.40 | 7.48 | 2.850 | 0.603", "1.61 | 8.59 | 4.050 | 1.381", "1.85 | 9.86 | (5.469) | 2.559"]}, "host_crystal": {"primitive_cell_Å": ["4.9192 0.0000 0.0000", "-2.4596 4.2602 0.0000", "0.0000 0.0000 5.4160"], "supercell_matrix": [[-2, 1, 0], [-2, -3, 0], [2, 1, 2]], "nearest_image_Å": 13, "means_over_directions_in_r²SCAN": {"optical_permittivity": 2.4, "static_permittivity": 4.5, "mean_longitudinal_optical_phonon_meV": 124}, "masses_of_one_band_and_valley_in_HSE06": {"electron": {"density_of_states": 0.49, "harmonic_mean": 0.49}, "hole": {"density_of_states": 4.2, "harmonic_mean": 3.0}}}, "notes_on_the_results": {"notes_with_values_in_HSE06_unless_they_name_another_method": ["In Ge_Si–H_i(0), Ge has left its site.", "Ge_Si–H_i(0) is never the lowest charge (a negative U), by at least 0.22 eV: +1 and -1 are equal at 4.76 eV from the valence band's edge.", "In Ge_Si–H_i(-1), Ge has left its site.", "When the lowest Ge_Si–H_i(-1) was given a hole, it relaxed to a state 0.15 eV above the lowest Ge_Si–H_i(0).", "A level that involves a strongly relaxed state can depend on the cell. "]}, "run_times": ["HSE06 relaxation and search for lower electronic states in our DFT code, 4 runs (145 atoms): 17 to 40 s each on one H100.", "HSE06 in our DFT code: both charges' relaxations, the points of both curves, and the searches for lower electronic states (145 atoms): 117 s on one H100.", "HSE06 relaxation of the perfect supercell, and band edges in the primitive cell, in our DFT code (144 atoms): 15 s on one H200.", "HSE06 electron–phonon couplings with the band edges in our DFT code (145 atoms): 117 s on one H100.", "DD-r²SCAN in our DFT code: both charges' relaxations, the points of both curves, and the searches for lower electronic states (145 atoms): 184 s on one H100.", "DD-r²SCAN relaxation of the perfect supercell, and band edges in the primitive cell, in our DFT code (144 atoms): 14 s on one H200.", "HISS in our DFT code: both charges' relaxations, the points of both curves, and the searches for lower electronic states (145 atoms): 168 s on one H100.", "HISS relaxation of the perfect supercell, and band edges in the primitive cell, in our DFT code (144 atoms): 24 s on one H200.", "r²SCAN in our DFT code: both charges' relaxations, the points of both curves, and the searches for lower electronic states (145 atoms): 558 s on 32 vCPUs (AMD EPYC 9755).", "r²SCAN relaxation of the perfect supercell, and band edges in the primitive cell, in our DFT code (144 atoms): 10 s on 32 vCPUs (AMD EPYC)."]}